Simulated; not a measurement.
{"subject": "Diffusion of one Ru adatom on one layer of pseudomorphic Ir on Ru(0001)", "series": ["Adatoms on one layer of pseudomorphic Ir on Ru(0001), in which the adatom changes", "Ru adatoms on Ru(0001), with a pseudomorphic cap beneath them, in which the cap changes"], "substrate": "The cell has Ir₁₆Ru₄₈ and one adatom, in 10.79 × 10.79 Å at 60°, and is 21.9 Å high. It was cut from the hcp crystal (a = 2.697 Å in r²SCAN+rVV10, and r²SCAN+rVV10's c/a of 1.577), with close-packed rows along x, and its lowest 32 atoms are held. The added element's arrangement is a chosen model, begun on the sites that continue the metal's own stacking, and wasn't compared with others, such as mixed, clustered or misfitted ones. The clean slab was relaxed in each semilocal method, also from one random shake, which found nothing lower by over 0.02 eV. No other reconstruction was tried, whatever the real face does.", "method": {"r²SCAN+rVV10": "Plane-wave PAW in the DFT code, with a cutoff of 570 eV (the middle of a smooth one), 3 × 3 k-points centred on Γ, Gaussian smearing of 0.15 eV extrapolated to zero, and a dipole correction. Spin is collinear, with a free moment. Each site and saddle is converged to 0.03 eV/Å on DFT's own forces, and each saddle's DFT curvature along its path is negative or nearly zero, unless a doubt says otherwise. Forces had an SCF tolerance of 1e-6 eV an atom, which is looser than the default. Each energy had the default, and the program's search for lower electronic states.", "PBEsol": "Converged in the same way at its own lattice constant (-0.2%), with a cutoff of 420 eV. Its points began at r²SCAN+rVV10's, and it had no search of its own for other sites or paths.", "RPBE": "Converged in the same way at its own lattice constant (+1.4%), with a cutoff of 420 eV. Its points began at r²SCAN+rVV10's, and it had no search of its own for other sites or paths.", "search": "The learned potential PET-MAD-S v1.6.0 and then PET-OMat-S v1.0.0, corrected to this case's 13 r²SCAN+rVV10 points, proposed the structures. From 6 unlike places it found 2 sites and traced 2 paths between sites, and 4 exchanges with one surface atom, of which DFT followed the lowest if it came within about 0.6 eV of the hops. Every energy here is DFT's, but which sites a saddle joins, and the stability of each point in other directions, rest on that corrected potential. An exchange that DFT didn't follow can still end far below the adatom's lowest site.", "left_out": "The energies have no zero-point or thermal part, and no spin–orbit coupling. The cell is neutral, and the surface has no defects but those named."}, "known_errors": ["No measurement on a strained, capped, alloyed or partly covered metal was compared. Against 87 measured barriers on flat faces, mostly of metals, r²SCAN+rVV10's median error is 26% (0.08 eV), more often too high than too low, which misses our mark of 20%. Between cases that share an adatom or a substrate and differ by over 0.1 eV, it has the right order in 169 of 186 pairs, with a mean error of 47% of the mean difference. The measurements have errors too, and those of different laboratories sometimes differ severalfold. On the 67 that all three have, the median errors are 25% in r²SCAN+rVV10, 26% in PBEsol and 19% in RPBE.", "Against 26 measured adsorption energies of metal atoms, nearly all on metals, r²SCAN+rVV10's median error is 26% (0.53 eV; always guessing the measured median gives 15%), and it binds too strongly in 21. That misses our mark of 10%.", "A harder search from other starts, begun on another potential, was made for 24 random cases of this sort. It changed none of 31 barriers by over 0.03 eV, and 2 more had a value in only one of the searches. Rearranged structures are only met by chance, and it met one over 0.1 eV below the usual search's lowest in 1 of those cases. In one its lowest site was 1.6 eV (20%) higher.", "In 15 random cases on flat metals, two more layers with a finer k-mesh and more vacuum changed barriers by a mean of 0.01 eV (2% of their mean size) and at most 0.03 eV, and adsorption energies by a mean of 0.04 eV (1% or less of their mean size) and at most 0.14 eV. In 1 case the larger cell gave no barrier. In one more the two cells' lowest sites were unlike structures, 2.8 eV apart.", "In 11 random cases on flat metals, a wider cell changed barriers by a mean of 0.01 eV (3% of their mean size) and at most 0.07 eV, and adsorption energies by a mean of 0.04 eV (1% of their mean size) and at most 0.11 eV. In one more the two cells' lowest sites were unlike structures, 1.1 eV apart."], "meanings": "An adsorption energy is from the clean slab and the free atom, and is negative where the atom binds. A barrier for hopping is the highest saddle on the lowest route that was found from the adatom's lowest site to a copy of it, less that site's energy. A structure counts as rearranged, and not as a site, if an atom of the slab has left its place, or if the adatom lies over 2 Å below where it would touch the slab from above (by covalent radii).", "energies_eV": {"barrier for hopping, in the easiest direction": {"r²SCAN+rVV10": 0.252, "PBEsol": 0.373, "RPBE": 0.289}, "adsorption energy": {"r²SCAN+rVV10": -4.899, "PBEsol": -5.659, "RPBE": -4.298}}, "agreement_between_methods": ["The barrier for hopping spans 0.121 eV among these 3 methods, or 40% of their mean size.", "The adsorption energy spans 1.361 eV among these 3 methods, or 27% of their mean size.", "They agree on the sign of each energy that more than one of them gives."], "rates_per_second": {"about": "At 25, 100, 250 and 400 °C, for crossing one copy of that saddle from the site that its barrier counts from, by transition-state theory with no tunnelling or recrossing. Every method takes r²SCAN+rVV10's prefactors, which treat the adatom alone, on a held slab, as a quantum harmonic oscillator. The prefactors haven't been checked against measurements, and an error of 0.1 eV in a barrier changes a rate 49-fold at 25 °C and 5.6-fold at 400 °C.", "hopping, in the easiest direction": {"prefactor": "2.3e12, 2.3e12, 2.3e12, 2.3e12 (from vibrations of 2.9, 2.9 and 5.8 THz at the site, and 3.5 and 5.9 THz across the saddle)", "r²SCAN+rVV10": "1.3e8, 9.0e8, 8.5e9, 3.0e10", "PBEsol": "1.1e6, 2.1e7, 5.8e8, 3.7e9", "RPBE": "3.0e7, 2.9e8, 3.8e9, 1.6e10", "fastest_over_slowest": "1.1e2, 43, 15, 8.1"}}, "routes_in_r²SCAN+rVV10": {"barrier for hopping, in the easiest direction": "Routes of this height span the whole plane. On the corrected potential one of them has 2 moves, of 1.6 and 1.6 Å, and advances by (2.7, 0.0) Å."}, "sites_and_saddles_in_r²SCAN+rVV10": {"lowest site": {"place": "an hcp hollow (above an atom of the second layer)", "nearest_neighbours_A": "3 Ir at 2.48", "height_over_the_clean_slab's_outermost_atom_A": 1.92, "most_displaced_atom_of_the_slab": "Ir, by 0.07 Å", "adatom's_Bader_charge_e": 0.33, "adatom's_Hirshfeld_moment_muB": 2.31, "cell's_moment_muB": 3.11, "change_in_the_work_function_eV": -0.74, "atoms_around_the_adatom_A": "Ru 0.00 0.00 0.00; Ir 0.00 1.62 -1.88; Ir 1.40 -0.81 -1.88; Ir -1.40 -0.81 -1.88; Ir 2.71 1.57 -1.92; Ir -2.71 1.57 -1.92; Ir 0.00 -3.13 -1.92; Ru 0.00 0.00 -4.05"}, "saddle of the hop": {"energy_over_the_lowest_site_eV": 0.252, "place": "a bridge", "nearest_neighbours_A": "2 Ir at 2.43", "height_over_the_clean_slab's_outermost_atom_A": 1.97, "most_displaced_atom_of_the_slab": "Ir, by 0.08 Å", "adatom's_Bader_charge_e": 0.35, "adatom's_Hirshfeld_moment_muB": 2.48, "cell's_moment_muB": 3.03, "change_in_the_work_function_eV": -0.77, "adatom's_rough_share_of_the_motion_along_the_path": 0.96, "atoms_around_the_adatom_A": "Ru 0.00 0.00 0.00; Ir -0.63 -1.28 -1.97; Ir 0.79 1.18 -1.97; Ir -1.91 1.10 -1.91; Ir 2.10 -1.21 -1.93; Ir -3.30 -1.23 -1.97; Ir -0.59 3.48 -1.97; Ir 3.49 1.12 -1.98; Ir 0.77 -3.58 -1.98"}, "other site 1": {"energy_over_the_lowest_site_eV": 0.134, "place": "an fcc hollow (above no atom of the second layer)", "nearest_neighbours_A": "3 Ir at 2.50", "height_over_the_clean_slab's_outermost_atom_A": 1.98, "most_displaced_atom_of_the_slab": "Ir, by 0.06 Å", "adatom's_Bader_charge_e": 0.36, "adatom's_Hirshfeld_moment_muB": 2.47, "cell's_moment_muB": 3.08, "change_in_the_work_function_eV": -0.79, "atoms_around_the_adatom_A": "Ru 0.00 0.00 0.00; Ir -1.38 0.80 -1.93; Ir 1.38 0.80 -1.93; Ir 0.00 -1.60 -1.93; Ir 0.00 3.13 -1.97; Ir -2.71 -1.57 -1.97; Ir 2.71 -1.57 -1.97"}}, "clean_surface": {"work_function_eV": {"r²SCAN+rVV10": 5.51, "PBEsol": 5.52, "RPBE": 5.24}, "top_layer's_d_band_centre_from_the_Fermi_level_eV": {"r²SCAN+rVV10": {"Ir": -2.33}}}, "free_atom": {"moment_muB": {"r²SCAN+rVV10": 4.0, "PBEsol": 4.0, "RPBE": 4.0}}, "notes_on_the_results": {"doubts": ["The methods give the adatom unlike spins at its lowest site, with 2.3 μB in r²SCAN+rVV10, 0.0 μB in PBEsol and 1.6 μB in RPBE."]}, "run_times": ["r²SCAN+rVV10 relaxation of a bulk metal in the DFT code (2 atoms): 12 s on 8 vCPUs (AMD EPYC).", "r²SCAN+rVV10 relaxation of a clean slab (64 atoms): 527 s on 16 vCPUs (AMD EPYC).", "search for sites and paths on the learned potential PET-MAD-S v1.6.0 (65 atoms): 126 s on 8 vCPUs (Intel Xeon).", "r²SCAN+rVV10 single points that steer the search in the DFT code, 2 runs (65 atoms): 157 to 165 s each on 16 vCPUs (AMD EPYC).", "search for sites and paths on the learned potential PET-OMat-S v1.0.0, corrected to the DFT points so far, 3 runs (65 atoms): 55 to 78 s each on 8 vCPUs (AMD EPYC, Intel Xeon).", "r²SCAN+rVV10 points that settle a minimum, and its search for lower states, in the DFT code, 2 runs (65 atoms): 441 to 468 s each on 16 vCPUs (AMD EPYC).", "r²SCAN+rVV10 points that settle a saddle, and its search for lower states, in the DFT code (65 atoms): 529 s on 16 vCPUs (AMD EPYC).", "r²SCAN+rVV10 single point of a clean slab, with the search for lower states, in the DFT code (64 atoms): 527 s on 16 vCPUs (AMD EPYC).", "r²SCAN+rVV10 states of a free atom in the DFT code (1 atoms): 60 s on 8 vCPUs (AMD EPYC).", "r²SCAN+rVV10 single points for the adatom's vibrations in the DFT code, 2 runs (65 atoms): 476 to 694 s each on 16 vCPUs (AMD EPYC).", "PBEsol relaxation of a bulk metal in the DFT code (2 atoms): 8 s on 8 vCPUs (AMD EPYC).", "PBEsol relaxation of a clean slab, 2 runs (64 atoms): 15 to 178 s each on 16 vCPUs (AMD EPYC).", "PBEsol single point of a clean slab, with the search for lower states, in the DFT code (64 atoms): 186 s on 16 vCPUs (AMD EPYC).", "PBEsol states of a free atom in the DFT code (1 atoms): 14 s on 8 vCPUs (AMD EPYC).", "PBEsol points that settle a minimum, and its search for lower states, in the DFT code, 2 runs (65 atoms): 192 to 577 s each on 16 vCPUs (AMD EPYC).", "PBEsol points that settle a saddle, and its search for lower states, in the DFT code (65 atoms): 304 s on 16 vCPUs (AMD EPYC).", "RPBE relaxation of a bulk metal in the DFT code (2 atoms): 8 s on 8 vCPUs (AMD EPYC).", "RPBE relaxation of a clean slab, 2 runs (64 atoms): 17 to 182 s each on 16 vCPUs (AMD EPYC).", "RPBE single point of a clean slab, with the search for lower states, in the DFT code (64 atoms): 224 s on 16 vCPUs (AMD EPYC).", "RPBE states of a free atom in the DFT code (1 atoms): 16 s on 8 vCPUs (AMD EPYC).", "RPBE points that settle a minimum, and its search for lower states, in the DFT code, 2 runs (65 atoms): 188 to 234 s each on 16 vCPUs (AMD EPYC).", "RPBE points that settle a saddle, and its search for lower states, in the DFT code (65 atoms): 216 s on 16 vCPUs (AMD EPYC)."]}